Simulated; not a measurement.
{"formula": "La2Te2S", "space_group": "Cmc2_1", "property": "Seebeck coefficient against doping and temperature", "of": {"carriers": "holes"}, "method": {"name": "Boltzmann equation at a constant relaxation time, on HSE06's bands with spin–orbit coupling, as our own script fitted them to its levels and r²SCAN's", "program": "The DFT code and BoltzTraP2 26.3.1", "known_error": "In our only tests with gaps over 1 eV in r²SCAN, on three oxides and TiCoSb, whose gaps reach 2.2 eV, it fell short of all 14 measured coefficients, typically by a third. Our checks add no k-points between the lines that a note describes, so a value can occasionally be off by several times what they show, above all where many bands cross near an edge, as in a supercell."}, "notes": ["Each mass is that of one parabolic band with as many holes and the same conductivity or Seebeck coefficient.", "The values without an axis are for grains of all orientations side by side.", "While one sign of carrier conducts, the coefficient depends on how the relaxation time changes with energy, and not on its length. The second set of values has scattering in proportion to the density of states, which in doped crystals missed measurements by more, nearly always falling short, and sometimes had the wrong sign.", "The highest power factor is sought among the dopings of 10¹⁷ to 10²¹ per cm³ that give the coefficient the carriers' own sign, and leave the Fermi level within 0.5 eV of the gap.", "Doping only moves the Fermi level in the static crystal's bands, which is crude at 10²¹ per cm³. Phonon drag and polarons are left out, and whether the crystal can be so doped or so heated isn't calculated.", "The remaining notes are on the crystal's structure and ground state.", "The gap in r²SCAN+rVV10 is typically 20 to 30% too narrow, by our tests.", "With spin–orbit coupling a gap in r²SCAN+rVV10 is usually too narrow, so it needn't be nearer the real one than the gap without."], "structure": {"cell": {"a": 4.541, "b": 17.77, "c": 8.223}, "sites": [["La", "4a", 0, 0.0514, 0], ["La", "4a", 0, 0.3228, 0.0772], ["Te", "4a", 0, 0.3023, 0.4709], ["Te", "4a", 0, 0.4501, 0.8037], ["S", "4a", 0, 0.0955, 0.6607]], "relaxed_in": "r²SCAN+rVV10", "starting_structure": "a calculated one from the Alexandria database"}, "values": {"net_doping_per_cm3": [1e+18, 1e+19, 1e+20, 1e+21], "seebeck_coefficient_microvolt_per_K": {"300 K": [538, 342, 170, 54], "600 K": [650, 452, 261, 101], "900 K": [709, 511, 315, 138]}, "seebeck_coefficient_with_scattering_by_density_of_states_microvolt_per_K": {"300 K": [460, 265, 98, 26], "600 K": [570, 373, 186, 49], "900 K": [634, 437, 243, 78]}, "seebeck_coefficient_by_axis_microvolt_per_K": {"a": {"300 K": [578, 382, 202, 56], "600 K": [673, 475, 280, 98], "900 K": [715, 517, 320, 128]}, "b": {"300 K": [536, 340, 163, 55], "600 K": [645, 447, 256, 104], "900 K": [704, 506, 311, 133]}, "c": {"300 K": [511, 316, 144, 51], "600 K": [626, 429, 240, 103], "900 K": [702, 504, 311, 152]}}, "conductivity_over_relaxation_time_1e18_per_ohm_m_s": {"300 K": [0.023, 0.22, 2.0, 15], "600 K": [0.018, 0.18, 1.7, 13], "900 K": [0.014, 0.14, 1.4, 12]}, "conductivity_over_relaxation_time_by_axis_1e18_per_ohm_m_s": {"a": {"300 K": [0.023, 0.23, 2.5, 24], "600 K": [0.024, 0.24, 2.4, 21], "900 K": [0.021, 0.21, 2.0, 17]}, "b": {"300 K": [0.011, 0.1, 0.94, 5.9], "600 K": [0.0078, 0.078, 0.74, 5.6], "900 K": [0.0062, 0.062, 0.6, 4.9]}, "c": {"300 K": [0.035, 0.34, 2.7, 14], "600 K": [0.022, 0.21, 2.0, 13], "900 K": [0.016, 0.16, 1.6, 12]}}, "undoped_seebeck_coefficient_microvolt_per_K": {"900 K": -516}, "undoped_seebeck_coefficient_with_scattering_by_density_of_states_microvolt_per_K": {"900 K": -877}, "undoped_seebeck_coefficient_by_axis_microvolt_per_K": {"a": {"900 K": -587}, "b": {"900 K": -634}, "c": {"900 K": -277}}, "undoped_conductivity_over_relaxation_time_1e18_per_ohm_m_s": {"900 K": 0.00021}, "undoped_conductivity_over_relaxation_time_by_axis_1e18_per_ohm_m_s": {"a": {"900 K": 0.00034}, "b": {"900 K": 0.00012}, "c": {"900 K": 0.00016}}, "undoped_carriers_of_each_sign_per_cm3": {"900 K": 3400000000000000.0}, "fermi_level_below_the_valence_band_top_eV": {"300 K": [-0.1, -0.03, 0.04, 0.18], "600 K": [-0.26, -0.14, -0.01, 0.17], "900 K": [-0.45, -0.27, -0.09, 0.13]}, "conductivity_mass_in_electron_masses": {"300 K": [1.2, 1.3, 1.4, 1.9], "600 K": [1.6, 1.6, 1.7, 2.1], "900 K": [2.0, 2.0, 2.0, 2.4]}, "seebeck_mass_in_electron_masses": {"300 K": [1.4, 1.4, 1.6, 1.8], "600 K": [1.7, 1.7, 1.7, 1.8], "900 K": [1.8, 1.8, 1.8, 1.8]}, "highest_power_factor_over_relaxation_time_1e10_W_per_m_K2_s": {"300 K": 6.4, "600 K": 15, "900 K": 23}, "doping_at_that_power_factor_per_cm3": {"300 K": 2e+20, "600 K": 4e+20, "900 K": 7e+20}, "seebeck_coefficient_at_that_power_factor_microvolt_per_K": {"300 K": 121, "600 K": 154, "900 K": 167}, "gap_of_these_bands_eV": 1.65}, "ground_state": {"method": "r²SCAN+rVV10", "program": "dft", "energy_above_hull_meV_per_atom": 41, "magnetic_order": "none"}, "notes_on_the_results": {"notes": ["The bands are r²SCAN's, corrected by a fit to HSE06's own levels at 38 k-points. Near the edges the fit misses a point that is left out of it by about 5 meV, on average.", "The bands have a gap of 1.65 eV, against a gap of 1.39 eV in r²SCAN with spin–orbit coupling. HSE06 places f bands only roughly, so these results would be unreliable if the narrow f bands of La lay near a band edge, which this calculation doesn't tell.", "Within 0.3 eV of their top, the valence bands have maxima at Γ (one valley), at Γ (one valley, 0.08 eV lower) and at the zone-boundary point k = (0, 1, 0.5) (one valley, 0.21 eV lower). Here k is in the reciprocal axes of the conventional cell. Valleys with a barrier of under 15 meV between them count as one. Where two bands cross, the interpolation can make the crossing look like a valley.", "The sums count the calculated bands' states within 1.2 eV of the band edges, with BoltzTraP2's limit on the Fermi function's argument (fd._FD_XMAX) set to 60. For the second set, our script finds the mean squared velocity at each energy in bins of 0.005 meV, on up to eight randomly shifted k-meshes.", "BoltzTraP2 interpolated the bands from 311 k-points that symmetry leaves distinct, and misses further points near the edges by about 1 meV. The crystal's lattice planes lie up to 8.9 Å apart, so each k-point near a band edge was put on a line of 16 across the zone, at right angles to those planes. As a check, the sums were repeated with lines of half as many, and with a Fourier series that is smoother from one line to the next, each time with other random shifts. That changes the given tables of Seebeck coefficients and conductivities by 2% or less, with a coefficient's size taken as at least 86 μV/K and at most 500.", "The undoped values hang on the gap, and the coefficient above all on the assumption that electrons and holes have the same relaxation time. At 900 K they hold only for a perfect crystal, since a real one's defects can outnumber so few carriers. At 300 and 600 K so few carriers cross the gap that they aren't given."]}, "run_times": {"this_property": ["r²SCAN single point, 2 runs (10 atoms): 32 s (36 k-points) and 67 s (144 k-points) on 4 vCPUs (Intel Xeon).", "r²SCAN single point with band energies, 3 runs (10 atoms, 36 k-points): from 18 s (bands at 15 k-points) to 35 s (bands at 62 k-points) on 4 vCPUs (AMD EPYC), summing to 73 s.", "r²SCAN+SOC single point with band energies, 5 runs (10 atoms, 36 k-points): from 15 s (bands at 5 k-points) to 70 s (bands at 68 k-points) on 16 vCPUs, summing to 3.2 min.", "Gaussian-process model of a hybrid's correction to the bands, 3 runs: 1 to 2 s each on 4 vCPUs (AMD EPYC), summing to 5 s.", "HSE06+SOC single point with band energies, 2 runs (10 atoms, 10 k-points, light settings): 6.4 min (bands at 14 k-points) and 7.3 min (bands at 18 k-points) on 16 vCPUs (Intel Xeon).", "r²SCAN+SOC single point with band energies, 2 runs (10 atoms, 36 k-points): 3.3 min (bands at 104 k-points) and 4.0 min (bands at 105 k-points) on 16 vCPUs (Intel Xeon).", "BoltzTraP2, band interpolation and Boltzmann transport, 3 runs (10 atoms, 20 bands): from 27 s to 35 s (both of those: 311 irreducible k-points) on 4 vCPUs (Intel Xeon), summing to 90 s.", "BoltzTraP2, band interpolation and search for valleys (10 atoms, 20 bands, 108 irreducible k-points): 4 s on 4 vCPUs (Intel Xeon).", "Together these used 6.8 vCPU-hours."]}}